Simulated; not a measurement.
{"property": "core-level binding energies and their shifts (XPS)", "surface": "bare Si(100), with buckled dimers (p(2×2))", "species": "Hhfac (hexafluoroacetylacetone (enol)), adsorbed whole. 1 of its O is bonded to 1 Si of the surface; 1 of its C is bonded to 1 Si of the surface.", "structure_from": "r²SCAN+rVV10 in our DFT code relaxed it, after a search with a learned potential. It's the lowest structure found in which the adsorbate stays whole, and its reactions, which may lead lower, weren't searched for. In that functional it lies at -3.10 eV from the clean slab and the free adsorbate.", "series": ["Core levels after adsorption of the β-diketones on bare Si(100), with buckled dimers (p(2×2)), changing the end groups", "Core levels after adsorption of Hhfac on the bare (100) faces of group IV, changing the crystal", "Core levels after adsorption of Hhfac on Si(100), changing how the surface is ended"], "slab": "The slab was cut from the bulk crystal, with 7 atomic layers and an H-capped back. The lowest 2 layers and their H are held. Here its cell has 56 Si, 18 H, 2 O, 5 C and 6 F in all, on 1.18 nm², which makes 0.85 of the added species per nm². The p(2×2) buckling stands in for the real face's closely related c(4×2).", "definition": "A binding energy is the energy that takes one electron out of that atom's core shell, with the other electrons relaxed and the nuclei held, as in the main line of an X-ray photoelectron spectrum (XPS). It counts from the clean face's vacuum level, with the substrate's own lines held where they are on the clean face, as spectra are aligned in practice. A measured spectrum counts from the sample's Fermi level, and so lies several eV lower, so it's the distances between the lines here, the substrate's included, that compare with one. A shift is this line less the other, so that a positive one is a higher binding energy. Its initial-state part is the change in the depth of the shell's Kohn–Sham level without a hole, and its final-state part is the rest, which is negative where the hole is better screened. Satellites, multiplets and vibrations are left out.", "method": "Plane-wave PAW DFT in VASP 6.6.1, in r²SCAN, HSE06 and PBEsol, all on that one structure, with a cutoff of 450 eV, real-space projectors, Gaussian smearing of 0.05 eV, a shifted 2×2 mesh, and the Coulomb kernel cut off across the vacuum. The PAW files are Si_GW, H, O, C and F. Each energy is the difference of two self-consistent total energies, with and without the hole (ΔSCF). The hole is spherical and has no spin, and the rest of the core is frozen. The runs have no spin. The electron leaves the slab. Our own classical correction turns the thin slab, with a hole in every cell, into a thick solid with one hole. It treats the hole as a charge in a layered dielectric (after Komsa and Pasquarello, Phys. Rev. Lett. 110, 095505, 2013), whose permittivity is the slab's own answer to a field in r²SCAN. With a hole the bands' fillings are held, with few or no empty bands, so VASP's warnings of too few bands and of their order are expected. The energy is minimised until a step gains under 3 meV, or for at most 16 steps (twice, if those still gain over 30), in PBEsol from the ground state's orbitals, and then in each other functional from the last one's. That aims at the state which grows out of the ground state, though where the hole pulls an empty level down, electrons can drift into it. HSE06 took one point of that mesh, plus r²SCAN's change from there to the whole mesh. Charges are Bader's, from critic2, and count the hole's own. They're only a rough guide to a shift, since a hole makes its atom's basin swell, and the border between two atoms of one element moves easily. So a species' gain of Bader electrons overstates what the hole draws from the slab, most of all where its atom is bonded to the surface. A bond here is a distance within about 0.4 Å of the sum of two covalent radii.", "scale": "The calculation gives only differences, so each functional is made to match one measured line of each element, which no shift depends on: O 1s at 539.9 eV in H2O gas (as given by Ozaki et al., 2016); C 1s at 290.84 eV in CH4 gas (as given by Wang and Chong, 2025); F 1s at 694.31 eV in HF gas (as given by Beach, 1985); Si 2p3/2 at 107.1 eV in SiH4 gas (our estimate from the 107.3 eV that Ozaki et al., 2016 give for Si 2p, which we take for the doublet's centre).", "known_errors": "Our lab check was on bare and ended faces of Si, Ge, diamond and SiC, small organic molecules on Si and Ge, and bare III–V faces. r²SCAN missed 31 measured shifts between two lines of one element in one sample by 0.12 eV on average, or 25% of their mean size (HSE06 by 0.12 eV and PBEsol by 0.14 eV), and by 0.6 at most, and had the right sign in 24 of the 25 of 0.2 eV or more. It missed 6 distances between lines of unlike elements by 0.17 eV on average, or 0.06% (HSE06 by 0.16 eV and PBEsol by 0.24 eV), and by 0.3 at most. In a change of those from one species or surface to another it missed by 0.23 eV, or 25% of the changes' mean size. That met our own marks. It had no case like this one, with such a species on this sort of substrate, so these values' errors may be larger. On the molecules by which we chose the PAW files, r²SCAN's shifts differed on average from those of all-electron PySCF, whose whole core relaxes, by 0.03 eV for O (2%; 8 molecules; 0.05 eV in the final-state part alone), 0.05 eV for C (1%; 10 molecules; 0.03 eV in the final-state part alone), 0.03 eV for F (3%; 8 molecules; 0.01 eV in the final-state part alone) and 0.18 eV for Si (7%; 6 molecules; 0.11 eV in the final-state part alone). In tests on a few insulators and semiconductors, a line moved by 0.03 eV on average and 0.16 at most with the holes twice as far apart, at the same coverage (21 holes, in PBEsol); by 0.03 eV on average and 0.10 at most with a thicker slab (9 holes, in PBEsol); by 0.01 eV on average and 0.08 at most with a finer k-mesh (15 holes, in PBEsol); by 0.03 eV on average and 0.13 at most with a cutoff of 600 eV and exact projectors (9 holes, in r²SCAN). No shift of a surface species from a free molecule was checked against measurements, and such a one also has the error of the face's vacuum level. The lines are for this coverage, and include the field of the species in the other cells. In three PBEsol tests outside metals, a quarter of the coverage moved a line by 0.14 to 0.37 eV, or 14 to 27% of the species' change to the vacuum level. A line also depends on its structure: bonds 0.02 Å shorter moved one molecule's Hf 4f by 0.22 eV.", "substrate": {"about": "Its own lines are of a hole on one atom near the clean slab's middle, which is only 4 Å under its outermost atoms, moved by their initial-state shifts to the mean of that element's atoms there.", "binding_energy_eV": {"Si 2p3/2": {"r²SCAN": 104.24, "HSE06": 104.29, "PBEsol": 104.34}}, "standard_deviation_of_those_atoms'_levels_in_r²SCAN_eV": {"Si": 0.17}, "electronic_permittivity_in_the_slab's_middle_in_r²SCAN": 12.6, "change_of_the_vacuum_level_from_the_clean_face's_in_r²SCAN_eV": 0.04}, "lines": [{"line": "O 1s", "atom": "O1", "which_is": "O in Hhfac, bonded to C, and to Si of the surface", "atoms_like_it_with_itself": 1, "bond_lengths_ang": {"C": [1.35], "surface Si": [1.7]}, "height_over_the_clean_face's_outermost_heavy_atom_ang": 1.3, "binding_energy_eV": {"r²SCAN": 537.48, "HSE06": 537.41, "PBEsol": 537.46}, "shifts": [{"from": "free Hhfac's O bonded to C", "eV": {"HSE06": -1.5, "PBEsol": -1.48}, "initial-state_part_in_r²SCAN_eV": 0.26, "final-state_part_in_r²SCAN_eV": -1.68}], "in_r²SCAN": {"bader_charge_without_and_with_the_hole_e": [-1.38, -0.82], "species'_gain_of_bader_electrons_with_the_hole": 0.21, "correction_for_the_hole's_images_already_included_eV": 2.72}}, {"line": "C 1s", "atom": "C2", "which_is": "C in Hhfac, bonded to O and 2 C, and to Si of the surface", "atoms_like_it_with_itself": 1, "bond_lengths_ang": {"O": [1.44], "C": [1.5, 1.52], "surface Si": [1.95]}, "height_over_the_clean_face's_outermost_heavy_atom_ang": 1.6, "binding_energy_eV": {"r²SCAN": 291.46, "HSE06": 291.57, "PBEsol": 291.44}, "shifts": [{"from": "free Hhfac's C bonded to O and 2 C (the one at 294.33 eV in r²SCAN, 1.31, 1.36 and 1.52 Å from its heavy neighbours)", "eV": {"r²SCAN": -2.86, "HSE06": -2.91, "PBEsol": -2.82}, "initial-state_part_in_r²SCAN_eV": -0.91, "final-state_part_in_r²SCAN_eV": -1.95}], "in_r²SCAN": {"bader_charge_without_and_with_the_hole_e": [0.02, -0.74], "species'_gain_of_bader_electrons_with_the_hole": 0.3, "correction_for_the_hole's_images_already_included_eV": 2.74}}, {"line": "F 1s", "atom": "F3", "which_is": "F in Hhfac, bonded to C", "atoms_like_it_with_itself": 6, "bond_lengths_ang": {"C": [1.34]}, "height_over_the_clean_face's_outermost_heavy_atom_ang": 4.0, "binding_energy_eV": {"r²SCAN": 693.07, "HSE06": 693.07, "PBEsol": 693.0}, "shifts": [{"from": "free Hhfac's F bonded to C (the mean of 6 such atoms, at 694.49 eV in r²SCAN, which lie from 694.41 to 694.63)", "eV": {"HSE06": -1.46, "PBEsol": -1.45}, "initial-state_part_in_r²SCAN_eV": -0.27, "final-state_part_in_r²SCAN_eV": -1.15}], "in_r²SCAN": {"bader_charge_without_and_with_the_hole_e": [-0.67, 0.07], "species'_gain_of_bader_electrons_with_the_hole": 0.15, "range_of_the_like_atoms'_initial-state_shifts_from_this_one_eV": [-0.18, 0.2], "correction_for_the_hole's_images_already_included_eV": 3.26}}, {"line": "O 1s", "atom": "O4", "which_is": "O in Hhfac, bonded to H and C", "atoms_like_it_with_itself": 1, "bond_lengths_ang": {"H": [0.97], "C": [1.44]}, "height_over_the_clean_face's_outermost_heavy_atom_ang": 1.8, "binding_energy_eV": {"r²SCAN": 537.91, "HSE06": 537.92, "PBEsol": 537.85}, "shifts": [{"from": "free Hhfac's O bonded to H and C", "eV": {"r²SCAN": -2.52, "HSE06": -2.5, "PBEsol": -2.55}, "initial-state_part_in_r²SCAN_eV": -0.93, "final-state_part_in_r²SCAN_eV": -1.59}], "in_r²SCAN": {"bader_charge_without_and_with_the_hole_e": [-1.16, -0.72], "species'_gain_of_bader_electrons_with_the_hole": 0.23, "correction_for_the_hole's_images_already_included_eV": 2.81}}, {"line": "C 1s", "atom": "C5", "which_is": "C in Hhfac, bonded to 3 F and C", "atoms_like_it_with_itself": 2, "bond_lengths_ang": {"F": [1.34, 1.34, 1.35], "C": [1.51]}, "height_over_the_clean_face's_outermost_heavy_atom_ang": 3.2, "doubt": "Its energy was slow to settle, probably as electrons drifted into a level that the hole pulls down. So every functional's value may include some or all of that transfer, and a measured line may be split, or lie higher. ", "binding_energy_eV": {"r²SCAN": 297.21, "HSE06": 297.44, "PBEsol": 296.96}, "shifts": [{"from": "free Hhfac's C bonded to 3 F and C (the one at 298.76 eV in r²SCAN, 1.32, 1.34, 1.35 and 1.54 Å from its heavy neighbours)", "eV": {"r²SCAN": -1.55, "HSE06": -1.6, "PBEsol": -1.59}, "initial-state_part_in_r²SCAN_eV": -0.19, "final-state_part_in_r²SCAN_eV": -1.36}], "in_r²SCAN": {"bader_charge_without_and_with_the_hole_e": [1.86, 0.86], "species'_gain_of_bader_electrons_with_the_hole": 0.18, "range_of_the_like_atoms'_initial-state_shifts_from_this_one_eV": [0.0, 0.06], "correction_for_the_hole's_images_already_included_eV": 3.11}}, {"line": "C 1s", "atom": "C6", "which_is": "C in Hhfac, bonded to 2 C and O", "atoms_like_it_with_itself": 1, "bond_lengths_ang": {"C": [1.34, 1.51], "O": [1.35]}, "height_over_the_clean_face's_outermost_heavy_atom_ang": 2.2, "doubt": "Its energy was slow to settle, probably as electrons drifted into a level that the hole pulls down. So every functional's value may include some or all of that transfer, and a measured line may be split, or lie higher. ", "binding_energy_eV": {"r²SCAN": 291.7, "HSE06": 291.83, "PBEsol": 291.63}, "shifts": [{"from": "free Hhfac's C bonded to O and 2 C (the one at 294.47 eV in r²SCAN, 1.23, 1.43 and 1.54 Å from its heavy neighbours)", "eV": {"r²SCAN": -2.76, "HSE06": -2.9, "PBEsol": -2.74}, "initial-state_part_in_r²SCAN_eV": -0.73, "final-state_part_in_r²SCAN_eV": -2.03}], "in_r²SCAN": {"bader_charge_without_and_with_the_hole_e": [0.71, -0.52], "species'_gain_of_bader_electrons_with_the_hole": 0.29, "correction_for_the_hole's_images_already_included_eV": 2.86}}, {"line": "C 1s", "atom": "C7", "which_is": "C in Hhfac, bonded to H and 2 C", "atoms_like_it_with_itself": 1, "bond_lengths_ang": {"H": [1.08], "C": [1.34, 1.5]}, "height_over_the_clean_face's_outermost_heavy_atom_ang": 2.3, "doubt": "Its energy was slow to settle, probably as electrons drifted into a level that the hole pulls down. So every functional's value may include some or all of that transfer, and a measured line may be split, or lie higher. ", "binding_energy_eV": {"r²SCAN": 289.71, "HSE06": 289.79, "PBEsol": 289.71}, "shifts": [{"from": "free Hhfac's C bonded to H and 2 C", "eV": {"r²SCAN": -2.08, "HSE06": -2.04, "PBEsol": -2.1}, "initial-state_part_in_r²SCAN_eV": -0.13, "final-state_part_in_r²SCAN_eV": -1.95}], "in_r²SCAN": {"bader_charge_without_and_with_the_hole_e": [-0.16, -1.21], "species'_gain_of_bader_electrons_with_the_hole": 0.28, "correction_for_the_hole's_images_already_included_eV": 2.86}}, {"line": "Si 2p3/2", "atom": "Si8", "which_is": "surface Si bonded to 3 Si, and to O of the species", "atoms_like_it_with_itself": 1, "bond_lengths_ang": {"Si": [2.35, 2.36, 2.37], "species O": [1.7]}, "height_over_the_clean_face's_outermost_heavy_atom_ang": -0.4, "binding_energy_eV": {"r²SCAN": 105.09, "HSE06": 105.15, "PBEsol": 105.1}, "shifts": [{"from": "the substrate's own line", "eV": {"r²SCAN": 0.84, "HSE06": 0.85, "PBEsol": 0.76}, "initial-state_part_in_r²SCAN_eV": 0.53, "final-state_part_in_r²SCAN_eV": 0.31}], "in_r²SCAN": {"bader_charge_without_and_with_the_hole_e": [0.64, -0.34], "correction_for_the_hole's_images_already_included_eV": 2.42}}, {"line": "Si 2p3/2", "atom": "Si9", "which_is": "surface Si bonded to 3 Si, and to C of the species", "atoms_like_it_with_itself": 1, "bond_lengths_ang": {"Si": [2.34, 2.34, 2.37], "species C": [1.95]}, "height_over_the_clean_face's_outermost_heavy_atom_ang": -0.4, "binding_energy_eV": {"r²SCAN": 104.57, "HSE06": 104.67, "PBEsol": 104.63}, "shifts": [{"from": "the substrate's own line", "eV": {"r²SCAN": 0.33, "HSE06": 0.37, "PBEsol": 0.29}, "initial-state_part_in_r²SCAN_eV": 0.15, "final-state_part_in_r²SCAN_eV": 0.18}], "in_r²SCAN": {"bader_charge_without_and_with_the_hole_e": [0.63, -0.78], "correction_for_the_hole's_images_already_included_eV": 2.44}}], "agreement_of_the_functionals": {"shifts_whose_sign_they_agree_on": 9, "shifts_whose_sign_they_disagree_on": 0, "their_mean_span": "0.08 eV, or 5% of the shifts' mean size"}, "clean_face's_top_atoms'_binding_energies_in_r²SCAN_eV": ["Si bonded to 3 Si, 0.0 Å deep: 103.74", "Si bonded to 4 Si, 1.5 Å deep: 104.27", "Si bonded to 3 Si, 0.7 Å deep: 104.46"], "structure": {"about": "In Å, with z along the outward normal. The atoms with lines are numbered, and the rest of the species and the slab's nearest atoms follow.", "cell_ang": [[10.872, 0.0, 0.0], [0.0, 10.872, 0.0], [0.0, 0.0, 24.0]], "atoms": ["O1 0.00 0.00 0.00", "C2 -2.03 2.23 0.26", "F3 -1.87 -1.20 2.74", "O4 -0.89 3.07 0.47", "C5 -0.82 -1.09 1.91", "C6 -0.98 0.03 0.92", "C7 -1.95 0.96 1.05", "Si8 -0.28 0.23 -1.66", "Si9 -1.96 1.89 -1.66", "C -3.28 3.00 0.65", "F -3.26 3.36 1.95", "F -4.40 2.27 0.46", "F -3.41 4.14 -0.07", "F -0.65 -2.27 1.30", "F 0.27 -0.88 2.67", "H -2.67 0.80 1.85", "H -0.57 2.91 1.37", "Si -3.82 1.04 -2.80", "Si -1.11 3.73 -2.83", "Si 1.54 1.22 -2.76", "Si -1.29 -1.61 -2.75", "Si 0.94 4.45 -1.99", "Si -2.50 -0.28 -4.28", "Si 0.21 2.41 -4.30", "Si -2.95 -2.57 -1.31"]}, "run_times": ["the ground state of a slab in VASP, in PBEsol and then r²SCAN, with its answer to a field (87 atoms): 426 s on 16 vCPUs (Intel Xeon).", "the ground state of a slab in VASP, in PBEsol and then r²SCAN and then HSE06 (87 atoms): 744 s on 16 vCPUs (AMD EPYC).", "a core hole of a slab in VASP, in PBEsol and then r²SCAN, 9 runs (87 atoms): 278 to 459 s each on 16 vCPUs (AMD EPYC).", "a core hole of a slab in VASP, in PBEsol and then r²SCAN and then HSE06, 9 runs (87 atoms): 326 to 591 s each on 16 vCPUs (AMD EPYC, Intel Xeon)."]}